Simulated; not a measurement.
{"formula": "BaAl2Si2O8", "space_group": "P-3m1", "property": "band gap", "method": {"name": "HSE06, without phonons or spin–orbit coupling, but for the values that name the coupling", "program": "dft", "known_error": "In our tests on crystals other than halides to which it gave 4 to 6 eV, HSE06 missed 14 measured band gaps by 0.4 eV on average, nearly always too narrow, and 28 edges of absorption by as much, either way."}, "structure": {"cell": {"a": 5.373, "c": 7.719}, "sites": [["Ba", "1a", 0, 0, 0], ["Al", "2d", "1/3", "2/3", 0.2926], ["Si", "2d", "1/3", "2/3", 0.7196], ["O", "2d", "1/3", "2/3", 0.5136], ["O", "6i", 0.4951, 0.5049, 0.7992]], "relaxed_in": "r²SCAN", "starting_structure": "a calculated one from the Materials Project"}, "values": {"band_gap_eV": 6.0, "gap_type": "direct", "valence_top_at": "Γ", "conduction_bottom_at": "Γ", "least_direct_gap_eV": 6.0, "band_gap_with_spin_orbit_eV": 6.0}, "ground_state": {"method": "r²SCAN", "program": "dft", "energy_above_hull_meV_per_atom": 19, "band_gap_eV": 4.9, "magnetic_order": "none"}, "notes_on_the_results": {"notes": ["Spin–orbit coupling doesn't change the gap in r²SCAN on this structure, and so is taken not to change HSE06's.", "The remaining notes are on the crystal's structure and ground state.", "The crystal lies 19 meV per atom above another structure of this formula, a measured one (COD 9010021) in space group P2_1/c."]}, "run_times": {"this_property": ["HSE06 single point with band energies (13 atoms, 36 k-points, bands at 3 k-points): 13 s on 16 vCPUs (AMD EPYC).", "r²SCAN+SOC single point with band energies (13 atoms, 75 k-points, with a search for the band edges over many further k-points): 8 s on 16 vCPUs (AMD EPYC).", "Together these used 5.6 vCPU-minutes.", "Of these, the runs added for a study of the band edges with spin–orbit coupling (methods run: r²SCAN+SOC) used 2.1 vCPU-minutes.", "A calculation may also rest on runs that weren't added for it."]}}